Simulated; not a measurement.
{"formula": "EuIrSn2", "space_group": "Cmcm", "property": "Bader charges", "method": {"name": "r²SCAN, with Bader's analysis of the density", "program": "our DFT code", "known_error": "In our tests on over 100 crystals, our DFT code's and VASP's mean charges of an element differed by 0.01 e in the median, and by about 0.3 e at most, in perchlorates, where our DFT code's match a calculation with all the electrons."}, "notes": ["A Bader charge is not an oxidation state: in a salt it's usually smaller, and in an alloy it also counts how the atoms share the space.", "Our own script averages the atoms' charges, and gives any maximum of the density on a bond between two like atoms of a non-metal or metalloid to those atoms.", "Electrons between the atoms, as in an electride, count as an atom's unless the density has a maximum there.", "The values leave out spin–orbit coupling.", "The remaining notes are on the crystal's structure and ground state.", "r²SCAN puts Eu's filled 4f levels too high, which narrows the gap of a compound of divalent Eu or closes it, and its volume can be 5% too small.", "r²SCAN can choose the wrong magnetic order in a metal."], "caution": "The crystal's structure or ground state is in some doubt; see the notes after the results.", "values": {"mean_charges_e": {"Eu": 1.31, "Ir": -1.5, "Sn": 0.09}, "mean_basin_volumes_Å3": {"Eu": 20.0, "Ir": 25.2, "Sn": 23.7}}, "structure": {"cell": {"a": 4.382, "b": 11.238, "c": 7.523}, "sites": [["Eu", "4c", 0, 0.065, 0.25], ["Ir", "4c", 0, 0.7884, 0.25], ["Sn", "8f", 0, 0.3513, 0.0481]], "relaxed_in": "r²SCAN", "starting_structure": "a calculated one from the Materials Project"}, "ground_state": {"method": "r²SCAN", "program": "our DFT code", "energy_above_hull_meV_per_atom": 0, "magnetic_order": "antiferromagnetic", "kind_of_order_is_decided_in_this_method": false}, "notes_on_the_results": {"notes": ["The remaining notes are on the crystal's structure and ground state.", "The magnetic order is undecided, since the lowest states are too close to rank with confidence.", "Spin–orbit coupling takes the ground state's density of states at the Fermi level from 0.54 to 0.75 per eV per atom. So large a change may come from a sharp peak, and is then unreliable."]}, "run_times": {"this_property": ["Our DFT code, r²SCAN single point with Bader charges (16 atoms, 270 k-points, spin-polarised): 56 s on 16 vCPUs (AMD EPYC)."]}}